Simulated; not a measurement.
{"formula": "BaLaPt", "space_group": "P-3m1", "property": "Bader charges", "method": {"name": "r²SCAN+rVV10, with Bader's analysis of the density", "program": "our DFT code", "known_error": "In our tests on over 100 crystals, our DFT code's and VASP's mean charges of an element differed by 0.01 e in the median, and by about 0.3 e at most, in perchlorates, where our DFT code's match a calculation with all the electrons."}, "notes": ["A Bader charge is not an oxidation state: in a salt it's usually smaller, and in an alloy it also counts how the atoms share the space.", "Our own script averages the atoms' charges, and gives any maximum of the density on a bond between two like atoms of a non-metal or metalloid to those atoms.", "Electrons between the atoms, as in an electride, count as an atom's unless the density has a maximum there.", "The values leave out spin–orbit coupling."], "caution": "The crystal's structure or ground state is in some doubt; see the notes after the results.", "values": {"mean_charges_e": {"Ba": 0.89, "La": 1.25, "Pt": -2.14}, "mean_basin_volumes_Å3": {"Ba": 52.8, "La": 26.8, "Pt": 44.6}}, "structure": {"cell": {"a": 4.768, "c": 12.611}, "sites": [["Ba", "2c", 0, 0, 0.1852], ["La", "2d", "1/3", "2/3", 0.4072], ["Pt", "2d", "1/3", "2/3", 0.6613]], "relaxed_in": "r²SCAN+rVV10", "starting_structure": "a calculated one from the Alexandria database"}, "ground_state": {"method": "r²SCAN+rVV10", "program": "our DFT code", "energy_above_hull_meV_per_atom": 109, "magnetic_order": "none"}, "notes_on_the_results": {"notes": ["The remaining notes are on the crystal's structure and ground state.", "Started from a learned potential's guess instead, DFT relaxes the crystal into another form, with space group P-3m1 and 39.63 Å³ per atom, which is 8 meV per atom lower, and which the energy above the hull doesn't count."]}, "run_times": {"this_property": ["Our DFT code, r²SCAN+rVV10 single point with Bader charges (6 atoms, 432 k-points): 41 s on 4 vCPUs (Intel Xeon)."]}}